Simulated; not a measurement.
{"formula": "Y2CoC", "space_group": "Immm", "property": "plasma frequency and Fermi velocity", "method": {"name": "r²SCAN+rVV10", "program": "The DFT code and BoltzTraP2 26.3.1", "known_error": "In our tests on 28 metals, its plasma frequencies missed the measured ones by 13% in the median and were mostly too high, most of all in the magnets Fe and FeSn, at 1.7 and 2.6 times the measured."}, "notes": ["BoltzTraP2 interpolated the bands from 240 irreducible k-points. The sums over the Fermi surface are at 300 K, without spin–orbit coupling. The plasma frequency is Drude's, unscreened. All electrons are taken to have one mean free path λ, which isn't calculated. Correlations that make electrons heavier are left out.", "These are the figures of the magnetic order that is given, and can change much with that order.", "The remaining notes are on the crystal's structure and ground state.", "r²SCAN puts the magnetic metals Cr, Fe and Co too low in energy beside many of their compounds, so one that has been made can seem unstable, most of all where that element is among its competing phases.", "A non-collinear magnetic order, of which none was calculated, may be lower.", "r²SCAN+rVV10 can give a metal moments that are too large, or that the real one lacks, and can choose the wrong order."], "values": {"plasma_frequency_eV": 2.61, "rms_fermi_velocity_1e5_m_per_s": 2.97, "resistivity_times_mean_free_path_1e-16_ohm_m2": 23.4, "lowest_plasma_frequency_eV": 1.14, "highest_plasma_frequency_eV": 3.96, "resistivity_times_mean_free_path_along_best_axis_1e-16_ohm_m2": 10.7, "resistivity_times_mean_free_path_along_worst_axis_1e-16_ohm_m2": 102}, "structure": {"cell": {"a": 3.523, "b": 3.643, "c": 12.623}, "sites": [["Y", "4i", 0, 0, 0.3661], ["Co", "2a", 0, 0, 0], ["C", "2d", 0.5, 0, 0.5]], "relaxed_in": "r²SCAN+rVV10", "starting_structure": "a calculated one from the Alexandria database"}, "ground_state": {"method": "r²SCAN+rVV10", "program": "dft", "energy_above_hull_meV_per_atom": 48, "magnetic_order": "antiferromagnetic"}, "notes_on_the_results": {"notes": ["The plasma frequency is 3.96 eV along b, 1.84 along a and 1.14 along c, with a root mean square of 2.61. On their own k-mesh, these sums have 0.60 states per eV and atom at the Fermi level.", "The resistivity times λ is 10.7 × 10⁻¹⁶ Ω m² along b, 41.0 along a and 102 along c, with a harmonic mean of 23.4."]}, "run_times": {"this_property": ["r²SCAN+rVV10 single point with band energies, 3 runs (8 atoms, 540 k-points, spin-polarised): from 21 s (bands at 320 k-points) to 26 s (bands at 240 k-points) on 16 vCPUs (AMD EPYC), summing to 69 s.", "BoltzTraP2, band interpolation and Boltzmann transport, 2 runs (8 atoms, 14 bands): 4 s (96 irreducible k-points) and 4 s (240 irreducible k-points) on 4 vCPUs (AMD EPYC).", "Together these used 19 vCPU-minutes."]}}